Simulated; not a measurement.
{"formula": "AlN", "space_group": "P4_2/mnm", "property": "point defect", "of": {"defect": "Mg on Al's site"}, "method": {"name": "DD-RSH-CAM supercell at one k-point, with the atoms held where r²SCAN left them after a search in PBEsol, and corrected for its size", "program": "VASP 6.6.1, with our DFT code for the band gap and the permittivities, and pydefect 0.10.1 for the correction", "known_error": "Four deep acceptors' levels were 0.4 to 1.2 eV deeper than measured."}, "notes": ["Charges from +1 to −1 were calculated, in a supercell of 64 atoms whose images lie 9.7 Å apart. There, at one mean-value k-point, away from Γ, VASP relaxed eight defect structures with PBEsol, and then, with r²SCAN, the best at each charge that the defect held. A relaxation stops, often at its first step in the second functional, once it is predicted to gain under 4 meV more in the first or 8 meV in the second, and that gain is counted. One that runs out of steps may have up to 50 meV left. The size correction (after Kumagai and Oba) uses a static permittivity of 6.9 to 8.3 by axis.", "Only the nearest neighbours are listed, so longer bonds may be left out.", "The remaining notes are on the crystal's structure and ground state.", "The gap in r²SCAN is typically 20 to 30% too narrow, by our tests."], "caution": "The crystal's structure or ground state is in some doubt; see the notes after the results.", "structure": {"cell": {"a": 5.286, "c": 3.1}, "sites": [["Al", "4f", 0.1768, 0.1768, 0], ["N", "4g", 0.1848, 0.8152, 0]], "relaxed_in": "r²SCAN", "starting_structure": "a calculated one from the Open Quantum Materials Database"}, "values": {"host_band_gap_eV": 6.13, "stable_charges": [0, -1], "further_charges_may_be_stable": true, "transition_levels": [{"charges": "0/-1", "above_valence_band_eV": 1.45, "below_conduction_band_eV": 4.68}]}, "measured": ["Measured on AlN (P63mc): defect level above the valence band 630 meV (for Mg, acceptor, activation energy).", "Measured on AlN (P63mc): defect level above the valence band 630 meV, or 0.63 eV (for Mg, acceptor activation energy).", "Measured on AlN (P63mc): defect level above the valence band 510 meV (for Mg, acceptor, approximate value, optical and electrical measurements).", "Measured on AlN (wurtzite, P63mc): defect level above the valence band 0.51 eV (for Mg, acceptor).", "Measured on AlN (P63mc): defect level above the valence band 630 meV (for Mg, acceptor)."], "ground_state": {"method": "r²SCAN", "program": "our DFT code", "energy_above_hull_meV_per_atom": 33, "magnetic_order": "none"}, "notes_on_the_results": {"notes": ["VASP then ran DD-RSH-CAM on three of the defect's structures and on the perfect cell, with the atoms held. Those are the states that were stable in r²SCAN or might become so, and the hybrid hasn't tested any other charge. The valence-band top is the perfect cell's highest level, moved by r²SCAN's step from its k-point to the true top, and the gap of 6.1 eV is DD-RSH-CAM's by our DFT code. DD-RSH-CAM's share of exact exchange falls from 100% at short range to 24% at long range, which is the inverse of the crystal's electronic permittivity, and is half way between at 0.3 Å.", "As the Fermi level rises through the gap, the defect's charge goes from 0 to −1. (0/−1) lies 1.45 eV above the valence-band top and 4.68 eV below the conduction-band bottom. No positive state was found to be stable in the gap (but no starting structure put a second hole into the first one's distortion).", "Counting from the valence-band top, the study from r²SCAN's energies, in HSE06's gap of 5.2 eV, has (0/−1) at 1.13 eV. That puts (0/−1) 4.08 eV below HSE06's conduction-band bottom. That study's energy at a charge of 0 isn't plain r²SCAN's, whose self-interaction tends to spread a carrier. The trapped hole's energy is taken from its orbital, as calculated in the same structure without that carrier.", "At a charge of −1, it has 4 N at 1.99 to 2.07 Å, where Al had 4 N at 1.86 to 1.91 Å. At a charge of 0, with one unpaired electron and 69% of the atoms' spin on one N, it has 4 N at 1.96 to 2.25 Å, where Al had 4 N at 1.86 to 1.91 Å.", "With self-interaction taken out, the study in r²SCAN traps a hole 1.13 eV from the valence-band top, at a charge of 0. Methods can differ by half an eV or more on such a carrier, even on one structure.", "The remaining notes are on the crystal's structure and ground state.", "The crystal lies 33 meV per atom above another structure of this formula, a measured one (COD 9008860) in space group P6_3mc."]}, "run_times": {"this_property": ["Our DFT code, r²SCAN DFPT permittivity and Born charges with their ground state (8 atoms, 90 k-points, further k-points of its own for the field's response): 10 s on 4 vCPUs (AMD EPYC).", "Our DFT code, RPA@r²SCAN dielectric matrix at one q-point with its ground state (8 atoms, 8 k-points, 777 empty bands, 150 eV screening cutoff): 15 s on 4 vCPUs (Intel Xeon).", "Our DFT code, DD-RSH-CAM single point (8 atoms, 54 k-points): 7 s on 16 vCPUs (Intel Xeon).", "Our DFT code, DD-RSH-CAM's screened stand-in single point with band energies (8 atoms, 54 k-points, bands at 1 k-point): 8 s on 16 vCPUs (Intel Xeon).", "Our DFT code, r²SCAN single point (8 atoms, 90 k-points): 4 s on 4 vCPUs (AMD EPYC).", "Our DFT code, HSE06 single point with band energies (8 atoms, 54 k-points, bands at 1 k-point): 7 s on 16 vCPUs (AMD EPYC).", "Our DFT code, r²SCAN single point with band energies (8 atoms, 250 k-points, bands at 4 k-points): 5 s on 4 vCPUs (AMD EPYC).", "Our DFT code, r²SCAN DFPT Γ-point phonons, permittivity and Born charges with their ground state (8 atoms, 90 k-points, further k-points of its own for the field's response): 16 s on 4 vCPUs (AMD EPYC).", "pydefect, finite-size charge corrections, 14 runs: 1 to 3 s each on 4 vCPUs (AMD EPYC), summing to 30 s.", "Its runs, timed or not, include those on the perfect crystal, and the semilocal search for the defect's structures."]}}